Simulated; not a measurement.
{"formula": "PbSbS2Cl", "space_group": "P2_1/m", "property": "band gap", "method": {"name": "HSE06, without phonons or spin–orbit coupling, but for the values that name the coupling", "program": "dft", "known_error": "In our tests on 150 semiconductors to which it gave 1 to 4 eV, HSE06 missed the measured gap by 0.3 eV on average, and was up to about 1 eV too narrow in ionic ones."}, "notes": ["HSE06's band edges were sought on its k-mesh, at points where the ground state's bands lie at or near their edges, and where its own levels pointed to a narrower gap. So a place that symmetry doesn't fix is usually taken from those bands, and is only rough.", "The change that spin–orbit coupling makes to the gap is from HSE06 made self-consistent with it.", "In our tests on five halides of Tl or Pb, HSE06's gap with the coupling was 0.4 to 1.0 eV narrower than the measured one.", "Coordinates of k are in the reciprocal axes of the conventional cell."], "caution": "The crystal's structure or ground state is in some doubt; see the notes after the results.", "values": {"band_gap_eV": 1.99, "gap_type": "indirect", "valence_top_at": "zone-boundary point k = (0.5, 0, 0)", "conduction_bottom_at": "near k = (0.49, 0.34, −0.49)", "least_direct_gap_eV": 2.17, "least_direct_gap_at": "near k = (0.46, 0.37, −0.23)", "band_gap_with_spin_orbit_eV": 1.92, "least_direct_gap_with_spin_orbit_eV": 2.07}, "structure": {"cell": {"a": 5.704, "b": 5.485, "c": 9.175, "beta": 109.95}, "sites": [["Pb", "2e", 0.1757, 0.25, 0.4108], ["Sb", "2e", 0.203, 0.25, 0.9334], ["S", "2e", 0.8994, 0.25, 0.072], ["S", "2e", 0.9088, 0.25, 0.6745], ["Cl", "2e", 0.5905, 0.25, 0.3097]], "relaxed_in": "r²SCAN+rVV10", "starting_structure": "a calculated one from the Alexandria database"}, "ground_state": {"method": "r²SCAN+rVV10", "program": "dft", "energy_above_hull_meV_per_atom": 67, "band_gap_eV": 1.58, "band_gap_with_spin_orbit_eV": 1.51, "magnetic_order": "none"}, "notes_on_the_results": {"notes": ["The remaining notes are on the crystal's structure and ground state.", "The crystal's relaxation moved far from the starting structure."]}, "run_times": {"this_property": ["HSE06 single point with band energies, 2 runs (10 atoms): 12 s (12 k-points, bands at 4 k-points) and 27 s (36 k-points, bands at 7 k-points) on 16 vCPUs (Intel Xeon).", "HSE06+SOC single point with band energies (10 atoms, 12 k-points, bands at 4 k-points): 91 s on 16 vCPUs (Intel Xeon).", "Together these used 35 vCPU-minutes."]}}